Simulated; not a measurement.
{"material": "A free film of tetragonal (P4₂/nmc) Hf0.5Zr0.5O2 with (101) faces, 6 layers of cations thick, at its crystal's own lattice, bare, doped with 1 × (2 Sc for Hf and 1 O vacancy) in the cell", "series": ["A free film of tetragonal (P4₂/nmc) Hf0.5Zr0.5O2 with (101) faces, 6 layers of cations thick, at its crystal's own lattice, bare, doped with 1 × (a dopant's neutral group) in the cell. What changes is the dopant.", "A free film of a compound in the phase tetragonal (P4₂/nmc) with (101) faces, 6 layers of cations thick, at its crystal's own lattice, bare, doped with 1 × (2 Sc for the host's cation and 1 O vacancy) in the cell. What changes is the compound.", "A free film of Hf0.5Zr0.5O2, 6 layers of cations thick, with 4 in each, at its crystal's own lattice, doped with 1 × (2 Sc for Hf and 1 O vacancy) in the cell. What changes is the phase and its face."], "method": "Plane-wave PAW DFT in VASP 6.6.1, with static nuclei and a 600 eV cutoff, on a neutral periodic film of Zr12Hf10Sc2O47 with 14 Å of vacuum and a dipole correction. It was cut from the crystal's r²SCAN+rVV10 structure (indexed on a cell of 3.580, 3.580 and 5.181 Å at 90.0°, 90.0° and 90.0°), with a face of 7.159 × 7.243 Å at 60.4°. Hf and Zr fill alternate planes, which cross the film. Energies are on a 1×2 k-mesh that is shifted off Γ. Levels are on a 2×2 one with Γ, which can miss a band's edge, and so are HSE06's energies, as differences from r²SCAN+rVV10's. One-shot HSE06 is HSE06's energy and levels on r²SCAN+rVV10's orbitals, without self-consistency. There is no vibrational energy, substrate or electrode. The cell has 24 cation sites, 4 in each layer, so the dopants aren't dilute. At each depth the learned potential PET-MAD, with an electrostatic term of ours, searched their sites and surroundings, from the undoped film's r²SCAN+rVV10 structure. The dopants stay in the named layers of cations, or for an anion beside them, and anything that only balances their charge may lie about a layer further. The middle is only 2 layers under a face's, so it isn't the bulk. It is both central layers, which dopants may share, so the sign of the vacuum's step there can depend on which the search took. A dopant may also take a Zr's place, and that Zr then takes a nearby Hf's in its layer. r²SCAN+rVV10 relaxed the lowest few, with every atom free and steps from PET-MAD, and the other functionals' values are single points on the lowest that keeps the phase, or failing that the lowest. For the solution energy the undoped film takes up 2 cations of bixbyite Sc2O3 and gives off 2 cations of monoclinic HfO2. By our own mark, a doped film keeps its phase if the bonds of the half of its cations that lie furthest from the dopants are, as vectors, within 0.16 Å of the undoped film's on average.", "known_errors": ["r²SCAN+rVV10's segregation energies, against 4 estimated from annealed surfaces (Y in ZrO2 and Al2O3, Ca in MgO and Mg in Al2O3): 143% off on average (our mark is 50%), and 3 are too large in size; 4 of 4 have the right sign. This missed our marks. Their trends across dopants, and the solution energies, are unchecked.", "The crystals' ionisation energies in HSE06, one-shot or self-consistent, against 9 from photoemission on oxides and GaN: 7% off on average (our mark is 10%), and 3 are too large in size; the changes between them are 71% off (mark 50%), and 24 of 27 go the right way. This missed our marks.", "A search with twice the effort, from another seed, found a lower form, by over 0.05 eV a cell, in 3 of 35 of the dopants' depths that keep their phase. The largest gain was 1.05 eV a cell, or 70% of their mean solution energy.", "In PBEsol, Quantum ESPRESSO's energies for each area differ from VASP's by 1.1% on average, in 82 of our bare films.", "On average over the 306 of our bare Hf0.5Zr0.5O2 films that had both, one-shot HSE06 differs from self-consistent HSE06 by 0.2% in the energy for each area, +0.05 eV (+0.6%) in the ionisation energy and +0.13 eV (+2.4%) in the gap.", "A dopant's own empty level may be further off. One-shot gaps are wider than self-consistent ones by 10% in TiO2, 32% in CeO2, and within 5% of them in our other compounds that had both.", "A doped film often has several nearly tied forms, and which is lowest can change the vacuum's step by 1 eV, or as much as its whole size."], "doubts": ["Some of these results are doubtful; see the notes after them."], "thickness_at_the_crystal's_density_nm": 1.77, "segregation_energy_eV_per_Sc": {"about": "The film's energy with the dopants there, over that with them in its middle.", "in the top layer": {"r²SCAN+rVV10": -0.518, "r²SCAN": -0.492, "PBEsol": -0.476, "LDA": -0.493, "one-shot HSE06": -0.497, "methods_agree_on_the_sign": "yes"}, "in the second layer": {"r²SCAN+rVV10": -0.505, "r²SCAN": -0.498, "PBEsol": -0.483, "LDA": -0.513, "one-shot HSE06": -0.518, "methods_agree_on_the_sign": "yes"}}, "about_the_edges": "Against the vacuum beside each face. The film's own edges are its last filled and first empty levels, wherever in the film they lie.", "the_undoped_film's_own_edges_eV": {"r²SCAN+rVV10": {"top": {"ionisation_energy": 7.13, "electron_affinity": 2.75}, "bottom": {"ionisation_energy": 7.14, "electron_affinity": 2.77}, "gap": 4.37}, "one-shot HSE06": {"top": {"ionisation_energy": 7.87, "electron_affinity": 2.24}, "bottom": {"ionisation_energy": 7.89, "electron_affinity": 2.26}, "gap": 5.63}}, "about_the_sites": "Coordinations are Hoppe's effective ones, with their weighted bond lengths, and charges are Bader's. A vacancy's place is the undoped film's O site that is left over when the others are paired with the doped film's anions. Those often move so that two or more sites share the vacancy, and another of them, a few Å away, could then as well have been given.", "with_the_dopants": {"in the top layer": {"search": "PET-MAD relaxed 804 starts, of which 201 left the phase, and r²SCAN+rVV10 relaxed 4. Of PET-MAD's starts, 8 came from the forms that like dopants or hosts take. The others ended -0.46 (out of the phase), +0.00 and +0.14 eV from this one.", "r²SCAN+rVV10_change_in_the_bonds_far_from_them_A": 0.01, "that_change_in_each_layer_from_the_top_A": [0.47, 0.22, 0.06, 0.02, 0.01, 0.01], "solution_energy_eV_per_Sc": {"r²SCAN+rVV10": -0.137, "r²SCAN": -0.163, "PBEsol": -0.127, "LDA": -0.051, "one-shot HSE06": -0.172, "methods_agree_on_the_sign": "yes"}, "change_from_the_undoped_film_in_the_top's_vacuum_over_the_bottom's_eV": {"r²SCAN+rVV10": -0.22, "r²SCAN": -0.22, "PBEsol": -0.24, "LDA": -0.24}, "the_film's_own_edges_eV": {"r²SCAN+rVV10": {"top": {"ionisation_energy": 6.66, "electron_affinity": 2.52}, "bottom": {"ionisation_energy": 6.9, "electron_affinity": 2.76}, "gap": 4.14}, "one-shot HSE06": {"top": {"ionisation_energy": 7.4, "electron_affinity": 2.01}, "bottom": {"ionisation_energy": 7.65, "electron_affinity": 2.25}, "gap": 5.39}}, "r²SCAN+rVV10_sites": [{"what": "Sc", "depth_under_the_top_layer_A": -0.04, "coordination": 5.5, "bond_A": 2.128, "bader_charge_e": 2.12}, {"what": "Sc", "depth_under_the_top_layer_A": 0.17, "distances_to_those_before_A": [3.42], "coordination": 5.4, "bond_A": 2.148, "bader_charge_e": 2.11}, {"what": "O vacancy", "depth_under_the_top_layer_A": 0.67, "distances_to_those_before_A": [2.2, 4.17]}]}, "in the second layer": {"search": "PET-MAD relaxed 808 starts, of which 242 left the phase, and r²SCAN+rVV10 relaxed 4. Of PET-MAD's starts, 9 came from the forms that like dopants or hosts take. The others ended -0.47 (out of the phase), +0.00 and +0.00 eV from this one.", "r²SCAN+rVV10_change_in_the_bonds_far_from_them_A": 0.01, "that_change_in_each_layer_from_the_top_A": [0.51, 0.29, 0.08, 0.02, 0.01, 0.02], "solution_energy_eV_per_Sc": {"r²SCAN+rVV10": -0.124, "r²SCAN": -0.17, "PBEsol": -0.134, "LDA": -0.071, "one-shot HSE06": -0.193, "methods_agree_on_the_sign": "yes"}, "change_from_the_undoped_film_in_the_top's_vacuum_over_the_bottom's_eV": {"r²SCAN+rVV10": -0.96, "r²SCAN": -0.96, "PBEsol": -0.88, "LDA": -0.89}, "the_film's_own_edges_eV": {"r²SCAN+rVV10": {"top": {"ionisation_energy": 6.17, "electron_affinity": 1.87}, "bottom": {"ionisation_energy": 7.15, "electron_affinity": 2.84}, "gap": 4.3}, "one-shot HSE06": {"top": {"ionisation_energy": 6.92, "electron_affinity": 1.44}, "bottom": {"ionisation_energy": 7.89, "electron_affinity": 2.42}, "gap": 5.47}}, "r²SCAN+rVV10_sites": [{"what": "Sc", "depth_under_the_top_layer_A": 2.84, "coordination": 6.9, "bond_A": 2.198, "bader_charge_e": 2.14}, {"what": "Sc", "depth_under_the_top_layer_A": 2.87, "distances_to_those_before_A": [3.61], "coordination": 6.5, "bond_A": 2.191, "bader_charge_e": 2.14}, {"what": "O vacancy", "depth_under_the_top_layer_A": 0.62, "distances_to_those_before_A": [4.19, 4.11]}]}, "in the middle": {"search": "PET-MAD relaxed 704 starts, of which 676 left the phase, and r²SCAN+rVV10 relaxed 5. Of PET-MAD's starts, 11 came from the forms that like dopants or hosts take. The others ended -0.84 (out of the phase), -0.50 (out of the phase), -0.34 (out of the phase) and +0.08 eV from this one.", "r²SCAN+rVV10_change_in_the_bonds_far_from_them_A": 0.12, "that_change_in_each_layer_from_the_top_A": [0.36, 0.51, 0.32, 0.08, 0.02, 0.01], "solution_energy_eV_per_Sc": {"r²SCAN+rVV10": 0.381, "r²SCAN": 0.329, "PBEsol": 0.349, "LDA": 0.442, "one-shot HSE06": 0.325, "methods_agree_on_the_sign": "yes"}, "change_from_the_undoped_film_in_the_top's_vacuum_over_the_bottom's_eV": {"r²SCAN+rVV10": -0.35, "r²SCAN": -0.35, "PBEsol": -0.31, "LDA": -0.32}, "the_film's_own_edges_eV": {"r²SCAN+rVV10": {"top": {"ionisation_energy": 6.78, "electron_affinity": 2.54}, "bottom": {"ionisation_energy": 7.15, "electron_affinity": 2.9}, "gap": 4.24}, "one-shot HSE06": {"top": {"ionisation_energy": 7.52, "electron_affinity": 2.05}, "bottom": {"ionisation_energy": 7.89, "electron_affinity": 2.42}, "gap": 5.47}}, "r²SCAN+rVV10_sites": [{"what": "Sc", "depth_under_the_top_layer_A": 5.83, "coordination": 6.6, "bond_A": 2.194, "bader_charge_e": 2.14}, {"what": "Sc", "depth_under_the_top_layer_A": 5.83, "distances_to_those_before_A": [3.51], "coordination": 6.6, "bond_A": 2.196, "bader_charge_e": 2.14}, {"what": "O vacancy", "depth_under_the_top_layer_A": 3.48, "distances_to_those_before_A": [4.2, 4.21]}]}}, "r²SCAN+rVV10_structure_with_the_dopants_in_the_top_layer": {"cell_A": [[7.159, 0.0, 0.0], [3.58, 6.297, 0.0], [0.0, 0.0, 30.4]], "fractional_positions": {"O": "0.6178 0.2822 0.7700; 0.1680 0.1553 0.7604; 0.5947 0.7670 0.7602; 0.1305 0.7763 0.7591; 0.7663 0.9528 0.7178; 0.2807 0.4191 0.7147; 0.8001 0.4191 0.7132; 0.4229 0.6613 0.6780; 0.9814 0.0624 0.6701; 0.9331 0.6323 0.6687; 0.4463 0.0723 0.6675; 0.5985 0.3008 0.6314; 0.0970 0.2944 0.6242; 0.1452 0.7304 0.6153; 0.6229 0.7375 0.6150; 0.7693 0.9652 0.5780; 0.2682 0.9604 0.5734; 0.7954 0.3977 0.5676; 0.3025 0.3935 0.5675; 0.9351 0.6249 0.5290; 0.4350 0.6233 0.5275; 0.9666 0.0563 0.5180; 0.4757 0.0552 0.5179; 0.1061 0.2849 0.4795; 0.6061 0.2839 0.4790; 0.6389 0.7183 0.4705; 0.1366 0.7199 0.4701; 0.2742 0.9476 0.4315; 0.7738 0.9471 0.4311; 0.3069 0.3816 0.4213; 0.8077 0.3811 0.4213; 0.4442 0.6062 0.3821; 0.9447 0.6059 0.3821; 0.9740 0.0477 0.3739; 0.4735 0.0483 0.3738; 0.6125 0.2721 0.3333; 0.1122 0.2722 0.3333; 0.6417 0.7115 0.3252; 0.1411 0.7116 0.3251; 0.2807 0.9323 0.2871; 0.7800 0.9329 0.2870; 0.3112 0.3748 0.2791; 0.8108 0.3752 0.2790; 0.9485 0.5990 0.2363; 0.4484 0.5988 0.2363; 0.9739 0.0442 0.2300; 0.4730 0.0441 0.2300", "Zr": "0.4558 0.5911 0.7441; 0.9306 0.1106 0.7419; 0.7718 0.9438 0.6470; 0.2799 0.9337 0.6400; 0.1133 0.2665 0.5475; 0.6182 0.2578 0.5470; 0.4554 0.5831 0.4507; 0.9563 0.5827 0.4503; 0.2940 0.9075 0.3547; 0.7938 0.9078 0.3546; 0.6343 0.2313 0.2599; 0.1346 0.2305 0.2599", "Sc": "0.4545 0.1115 0.7421; 0.9251 0.6405 0.7353", "Hf": "0.2728 0.4344 0.6483; 0.7799 0.4440 0.6465; 0.1178 0.7598 0.5479; 0.6159 0.7595 0.5469; 0.9547 0.0848 0.4504; 0.4553 0.0857 0.4503; 0.7923 0.4124 0.3529; 0.2922 0.4125 0.3528; 0.6252 0.7450 0.2572; 0.1252 0.7450 0.2572"}}, "notes_on_the_results": {"doubts": ["The film with the dopants in the top layer is only metastable. Another, in which the bonds far from them change by 0.48 Å, lies 0.46 eV a cell lower in r²SCAN+rVV10. No barrier towards the lower film was calculated, so this one may only rest on a shoulder on the way there.", "The film with the dopants in the second layer is only metastable. Another, in which the bonds far from them change by 0.48 Å, lies 0.47 eV a cell lower in r²SCAN+rVV10. No barrier towards the lower film was calculated, so this one may only rest on a shoulder on the way there.", "The film with the dopants in the middle is only metastable. Another, in which the bonds far from them change by 0.44 Å, lies 0.84 eV a cell lower in r²SCAN+rVV10. No barrier towards the lower film was calculated, so this one may only rest on a shoulder on the way there.", "With the dopants in the middle, the bonds of a face's layer change by 0.36 Å, though the film passes our mark, so the values that count from it include that rearrangement.", "The undoped film may have such a lower form too, whether or not its own record has found one, so this doesn't show that the dopants cause it."]}, "run_times": ["a crystal's r²SCAN+rVV10 relaxation in VASP, with steps from PET-MAD, 3 runs (12 to 40 atoms): 246 to 2,091 s each on 16 vCPUs (AMD EPYC).", "a search of the faces with the learned potential PET-MAD, 2 runs (72 atoms): 333 to 535 s each on 16 vCPUs (AMD EPYC).", "a film's r²SCAN+rVV10 relaxation in VASP, with steps from PET-MAD, 23 runs (71 to 72 atoms): 836 to 2,355 s each on 16 vCPUs (AMD EPYC, Intel Xeon).", "a search of the dopants' sites with the learned potential PET-MAD, 12 runs (71 atoms): 379 to 828 s each on 32 vCPUs (AMD EPYC, Intel Xeon).", "a search of the dopants' sites with the learned potential PET-MAD, 5 runs (71 atoms): 55 to 277 s each on 8 vCPUs (AMD EPYC, Intel Xeon).", "a film's single points in VASP, in r²SCAN+rVV10, r²SCAN, PBEsol and the LDA, with Bader's charges by critic2, 4 runs (71 to 72 atoms): 1,402 to 2,545 s each on 16 vCPUs (AMD EPYC, Intel Xeon).", "a film's one-shot HSE06 single point in VASP, after one in r²SCAN+rVV10, 4 runs (71 to 72 atoms): 1,235 to 2,142 s each on 32 vCPUs (AMD EPYC, Intel Xeon).", "a crystal's single points in VASP, in r²SCAN+rVV10, r²SCAN, PBEsol and the LDA, with Bader's charges by critic2 (12 atoms): 261 s on 8 vCPUs (AMD EPYC).", "a crystal's one-shot HSE06 single point in VASP, after one in r²SCAN+rVV10, 2 runs (12 atoms): 135 to 313 s each on 8 vCPUs (AMD EPYC).", "a crystal's single points in VASP, in r²SCAN+rVV10, r²SCAN, PBEsol and the LDA, with Bader's charges by critic2, 2 runs (12 to 40 atoms): 176 to 1,396 s each on 16 vCPUs (AMD EPYC).", "a crystal's one-shot HSE06 single point in VASP, after one in r²SCAN+rVV10 (40 atoms): 729 s on 16 vCPUs (AMD EPYC)."]}